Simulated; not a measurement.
{"formula": "CuPuF6", "space_group": "P-1", "property": "orbital make-up of the electronic states", "method": {"name": "r²SCAN+U (U = 1 eV on Pu), with Löwdin's projections of the states", "program": "dft", "known_error": "We haven't tested it with a U on an f shell, and without a U another choice of orbitals often changes a share by 10 to 60% of itself, and typically moves a centre by 0.1 eV, or by 0.3 for an early metal's d and 0.7 for a metal's p."}, "notes": ["The DFT code projects the states on free atoms' orbitals, made orthogonal by Löwdin's method, and our own script averages over energy, so counts and shares are approximate.", "A shell's centre is the mean energy of the middle 80% of its filled states, over all its element's atoms, and its marks are the means around their 10% and 90% points. Its count includes its share of the bonds, so a formally empty shell has one too.", "What a shell has below the lowest energy that is counted, as in the 2s bands of N, O and F, is left out, so its count can be short.", "Energies are from the valence-band top, and states are counted down to −12 eV. A shell may have gaps between its marks, so its centre is a mean and needn't be a level. Weight in a distant band can pull a mark far out, and the centre too.", "The U lowers the filled states of the shell that it acts on and raises the empty ones, so these figures depend on its size.", "In reality the 5f states of Pu are much changed by spin–orbit coupling and by correlation, which are left out, so their figures are only a rough guide.", "The shares of the highest filled and the lowest empty state are means over any states that are degenerate with them. Those within 0.3 eV can differ, since a flatter band nearby can outweigh that state.", "The rest of the states lies in shells that aren't named, such as most elements' outer s, or in no orbital, as between the atoms. Most metals' empty p shells aren't projected on, so their neighbours' counts and shares take in part of that weight.", "The d shell of Pu is wide enough to take in part of the neighbours' states, so its weight in the filled states can be too high.", "The remaining notes are on the crystal's structure and ground state.", "r²SCAN+U can choose the wrong magnetic order, or give one to a crystal that really has none."], "caution": "The crystal's structure or ground state is in some doubt; see the notes after the results.", "values": {"filled_shells": {"Cu 3d": {"electrons_per_atom": 9.1, "centre_eV": -2.03, "lower_mark_eV": -5.1, "upper_mark_eV": -0.6}, "Pu 6d": {"electrons_per_atom": 1.1, "centre_eV": -4.65, "lower_mark_eV": -5.9, "upper_mark_eV": -3.1}, "Pu 5f": {"electrons_per_atom": 4.6, "centre_eV": -1.94, "lower_mark_eV": -4.3, "upper_mark_eV": -0.9}, "F 2p": {"electrons_per_atom": 5.5, "centre_eV": -4.05, "lower_mark_eV": -5.6, "upper_mark_eV": -2.5}}, "shares_within_0.3_eV_of_the_valence_band_top_percent": {"Cu 3d": 76, "F 2p": 15, "Pu 5f": 5, "Pu 6d": 1, "the rest": 3}, "shares_within_0.3_eV_of_the_conduction_band_bottom_percent": {"Pu 5f": 52, "Cu 3d": 35, "F 2p": 10, "Pu 6d": 1, "the rest": 3}, "shares_of_the_highest_filled_state_percent": {"Cu 3d": 71, "F 2p": 16, "Pu 5f": 10, "the rest": 3}, "shares_of_the_lowest_empty_state_percent": {"Pu 5f": 58, "Cu 3d": 32, "F 2p": 8, "the rest": 3}}, "structure": {"cell": {"a": 5.186, "b": 5.321, "c": 5.585, "alpha": 65.83, "beta": 65.51, "gamma": 61.39}, "sites": [["Cu", "1a", 0, 0, 0], ["Pu", "1h", 0.5, 0.5, 0.5], ["F", "2i", 0.1008, 0.4068, 0.7431], ["F", "2i", 0.2311, 0.898, 0.2412], ["F", "2i", 0.3586, 0.7821, 0.7654]], "relaxed_in": "r²SCAN+U (U = 1 eV on Pu)", "starting_structure": "a calculated one from the Open Quantum Materials Database"}, "ground_state": {"method": "r²SCAN+U", "program": "dft", "energy_above_hull_meV_per_atom": 77, "magnetic_order": "antiferromagnetic", "kind_of_order_is_decided_in_this_method": false}, "notes_on_the_results": {"notes": ["The remaining notes are on the crystal's structure and ground state.", "The crystal's relaxation began in space group R-3 with 8 atoms in the primitive cell, and didn't keep that symmetry.", "Started from a learned potential's guess instead, DFT relaxes the crystal into another form, with space group P-1 and 14.74 Å³ per atom, which is 3 meV per atom lower.", "The ground state's moments on plutonium are the spins alone, without the orbital moments that spin–orbit coupling brings. The real moments on plutonium, and their order, may be quite different, or they may vanish.", "The electrons with a U may settle in several states, and this is the lowest that a search found in this cell. An order of f orbitals can distort a crystal far more here than it really does.", "The crystal has moments on Cu, which has no U, and in our tests on such compounds the gap in r²SCAN+U was typically a third of HSE06's."]}, "run_times": {"this_property": ["r²SCAN+U single point with density of states (16 atoms, 100 k-points, 880-point k-mesh for the density of states, spin-polarised): 5.3 min on 16 vCPUs (Intel Xeon)."]}}